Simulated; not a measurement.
{"formula": "Cu6MgOF11", "space_group": "P1", "property": "electric field gradients and quadrupole couplings", "method": {"name": "r²SCAN+U (U = 3 eV on Cu)", "program": "dft", "known_error": "In our tests on 74 crystals, none a known magnet or with a U, 83 quadrupole couplings lay typically 10% from the measured ones, but small ones can be far off, and in four salts with nearly degenerate d orbitals Fe's Mössbauer splittings were mostly 1.6 to 3 times too large."}, "notes": ["The gradients are for atoms at rest. Vzz is the tensor's principal value of largest size. A coupling is the size of eQVzz/h, for the isotope's tabulated quadrupole moment Q (Stone, IAEA, INDC(NDS)-0833, 2021). A site's number counts its element's sites in the structure's order.", "The gradients are those of the magnetic state, whose order, uneven filling of the orbitals or slight distortion can give a site a gradient or an asymmetry that the structure's symmetry forbids. Where it makes a site's atoms differ, the largest is given. An NQR line leaves out the hyperfine field of that order, which would split it.", "The remaining notes are on the crystal's structure and ground state.", "In our tests on five chlorides and bromides, the gap in r²SCAN with a U was up to 1.5 eV too narrow. We have tested no fluoride, whose gap may be several eV too narrow.", "r²SCAN+U can choose the wrong magnetic order, or give one to a crystal that really has none."], "caution": "Some of these results are doubtful; see the notes after them.", "values": {"sites": {"Cu1": {"Vzz_1e21_V_per_m2": -22.6, "asymmetry": 0.36, "Vzz_axis": "at 89° to its shortest bond (to F)", "isotope": "63Cu", "quadrupole_coupling_size_MHz": 120, "highest_NQR_line_MHz": 61.3}, "Cu2": {"Vzz_1e21_V_per_m2": -23.5, "asymmetry": 0.51, "Vzz_axis": "at 87° to its shortest bond (to F)", "isotope": "63Cu", "quadrupole_coupling_size_MHz": 125, "highest_NQR_line_MHz": 65.2}, "Cu3": {"Vzz_1e21_V_per_m2": 19.3, "asymmetry": 0.74, "Vzz_axis": "along its bonds to F and O", "isotope": "63Cu", "quadrupole_coupling_size_MHz": 102, "highest_NQR_line_MHz": 55.7}, "Cu4": {"Vzz_1e21_V_per_m2": -5.74, "asymmetry": 0.8, "Vzz_axis": "at 15° to its shortest bond (to O)", "isotope": "63Cu", "quadrupole_coupling_size_MHz": 30.5, "highest_NQR_line_MHz": 16.8}, "Cu5": {"Vzz_1e21_V_per_m2": -17.4, "asymmetry": 0.23, "Vzz_axis": "at 89° to its shortest bond (to F)", "isotope": "63Cu", "quadrupole_coupling_size_MHz": 92.5, "highest_NQR_line_MHz": 46.6}, "Cu6": {"Vzz_1e21_V_per_m2": -15.6, "asymmetry": 0.99, "isotope": "63Cu", "quadrupole_coupling_size_MHz": 82.8, "highest_NQR_line_MHz": 47.7}, "Mg": {"Vzz_1e21_V_per_m2": 1.17, "asymmetry": 0.94, "isotope": "25Mg", "quadrupole_coupling_size_MHz": 5.63, "highest_NQR_line_MHz": 1.5}, "O": {"Vzz_1e21_V_per_m2": -5.48, "asymmetry": 0.64, "isotope": "17O", "quadrupole_coupling_size_MHz": 3.39, "highest_NQR_line_MHz": 0.953}, "F1": {"Vzz_1e21_V_per_m2": 6.8, "asymmetry": 0.33}, "F2": {"Vzz_1e21_V_per_m2": 6.03, "asymmetry": 0.87}, "F3": {"Vzz_1e21_V_per_m2": 9.75, "asymmetry": 0.63}, "F4": {"Vzz_1e21_V_per_m2": 6.38, "asymmetry": 0.6}, "F5": {"Vzz_1e21_V_per_m2": -6.63, "asymmetry": 0.54}, "F6": {"Vzz_1e21_V_per_m2": -6.61, "asymmetry": 0.63}, "F7": {"Vzz_1e21_V_per_m2": 6.3, "asymmetry": 0.74}, "F8": {"Vzz_1e21_V_per_m2": -9.5, "asymmetry": 0.99}, "F9": {"Vzz_1e21_V_per_m2": 7.62, "asymmetry": 0.24}, "F10": {"Vzz_1e21_V_per_m2": 5.64, "asymmetry": 0.7}, "F11": {"Vzz_1e21_V_per_m2": -8.87, "asymmetry": 0.69}}}, "structure": {"cell": {"a": 5.193, "b": 5.423, "c": 8.076, "alpha": 93.26, "beta": 91.04, "gamma": 85.28}, "sites": [["Cu", "1a", 0, 0, 0], ["Cu", "1a", 0.0419, 0.7015, 0.6525], ["Cu", "1a", 0.0259, 0.3391, 0.3376], ["Cu", "1a", 0.524, 0.2971, 0.5584], ["Cu", "1a", 0.5109, 0.8345, 0.342], ["Cu", "1a", 0.4927, 0.2291, 0.1589], ["Mg", "1a", 0.5196, 0.841, 0.8296], ["O", "1a", 0.3513, 0.1653, 0.3669], ["F", "1a", 0.1895, -0.0076, 0.7444], ["F", "1a", 0.1249, 0.3039, 0.0874], ["F", "1a", 0.2171, 0.6783, 0.4065], ["F", "1a", 0.3386, 0.8392, 0.0453], ["F", "1a", 0.3718, 0.5393, 0.7366], ["F", "1a", 0.6562, 0.1643, 0.9417], ["F", "1a", 0.7001, 0.8788, 0.6165], ["F", "1a", 0.7042, 0.5215, 0.275], ["F", "1a", 0.8563, 0.7118, 0.9109], ["F", "1a", 0.8005, 0.0087, 0.2496], ["F", "1a", 0.9085, 0.3973, 0.5742]], "relaxed_in": "r²SCAN+U (U = 3 eV on Cu)", "starting_structure": "a calculated one from the Materials Project"}, "ground_state": {"method": "r²SCAN+U", "program": "dft", "energy_above_hull_meV_per_atom": 97, "magnetic_order": "ferrimagnetic", "kind_of_order_is_decided_in_this_method": false}, "notes_on_the_results": {"notes": ["By Löwdin's projections, Cu1's d orbitals hold 9.17 electrons, and dxy + dx²−y² − (dxz + dyz)/2 − dz² is −0.76, with z along the axis of Vzz; Cu2's d orbitals hold 9.18 electrons, and dxy + dx²−y² − (dxz + dyz)/2 − dz² is −0.74, with z along the axis of Vzz; Cu3's d orbitals hold 9.23 electrons, and dxy + dx²−y² − (dxz + dyz)/2 − dz² is +0.66, with z along the axis of Vzz. These counts move charge from anions to cations, so they compare only between sites with like neighbours, and to about 0.03 electron. A positive imbalance makes Vzz more positive, but uneven p orbitals, which aren't counted, often outweigh it.", "Where the asymmetry is near 1, Vzz's sign and axis say little.", "The remaining notes are on the crystal's structure and ground state.", "The crystal's relaxation moved far from the starting structure.", "Started from a learned potential's guess instead, DFT relaxes the crystal into another form, with space group P1 and 12.04 Å³ per atom, which is 13 meV per atom lower.", "Another structure of this formula, one from the Materials Project in space group P1 too but with its atoms arranged differently, lies 12 meV per atom below the crystal.", "The magnetic order is undecided, since the lowest states are too close to rank with confidence.", "The electrons with a U may settle in several states, and this is the lowest that a search found in this cell."]}, "run_times": {"this_property": ["r²SCAN+U single point with electric field gradients (19 atoms, 168 k-points, spin-polarised): 7.5 min on 16 vCPUs (Intel Xeon).", "r²SCAN+U single point (19 atoms, 168 k-points, spin-polarised): 3.5 min on 16 vCPUs (Intel Xeon).", "Together these used 2.9 vCPU-hours."]}}